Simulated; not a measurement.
{"subject": "A step of wet etching: the P–O bond of PO(OH)₂–OSi(OH)₃, attacked in water by water, with 3 further water molecules", "context": "The cluster is a free molecule that stands for one site of phosphosilicate glass, with no lattice to hold it. The etchant is met in rinses and every aqueous bath. Clusters and etchants are crossed systematically, so this needn't be a workable etch, and one step's rate isn't a film's etch rate.", "cluster_smiles": "O=[P:1](O)(O)[O:2][Si](O)(O)O", "etchant_smiles": "[OH2:3]", "numbered_atoms": "1 is the centre, 2 leaves it, and 3 or an atom like it attacks. Protons on N, O, S and halogens are free to move, so the names are of the starting forms.", "total_charge": 0, "method": {"search": "A learned potential (OrbMol-v2), with a correction for the solvent that we fitted to DFT, searched at random for the complexes, intermediates and saddles, with protons passing directly or by way of the other molecules. It kept only paths on which the named etchant breaks the named bond, though a water may bind the centre too, and which leave the cluster's other bonds whole. So an attack by another of the molecules, on another bond or on a capping group may be faster. Most of that search ran on a quicker network that we taught to copy the potential, which then refined the lowest. All structures are closed shells, so no path by way of radicals, or of the solid's own electrons and holes, was searched.", "structures_and_vibrations": "B3LYP-D4 in PySCF, in a C-PCM continuum of water with SMD's radii (but at least 2 Å for metals), then converged the lowest candidates, followed each saddle downhill to both its ends by relaxations in short steps, and gave the vibrations, by differences of its forces. Its basis is def2-SVP on H to F, and def2-TZVP on heavier atoms without the main groups' f functions, with diffuse functions on N, chalcogens and halogens. Every structure, vibration and energy here is from DFT or beyond. ", "energies": "Final energies are single points by PySCF, in the def2-TZVPD basis with density fitting, in SMD's continuum of water at 25 °C, with SMD18's radii for Br and I and at least 2 Å for each metal. Elements past Kr have def2's scalar-relativistic core potentials, and there is no other relativity, no spin–orbit coupling and no counterpoise correction. The second continuum is C-PCM, with 1.2 times the van der Waals radii (1.32 Å for H, and at least 2.4 Å for metals) and no surface tensions. The values in a vacuum are on the same structures. There most ions with two or more negative charges don't bind their last electrons, which only the basis holds in. CCSD(T) is a composite estimate of its basis limit in a vacuum, with ωB97M-V's solvation energy added: Hartree–Fock in quadruple zeta, MP2's correlation extrapolated from triple and quadruple zeta (both by PySCF), and Psi4's DLPNO-CCSD(T) less its local MP2 in triple zeta, with its normal cut-offs, but for a tight one on pairs and looser ones on triples. The bases are jun-cc-pV(n+d)Z for H, B to F and Al to Cl, cc-pwCVnZ for the d block, and aug-cc-pwCVnZ less its highest diffuse shell for the heavier p block, with core potentials from Cu on. The d block's outer cores and the heavier p block's d shells are correlated, and other cores are frozen. On 14 small reactions of ours, the local approximation was 0.014 eV (0.6% of their mean size) from canonical CCSD(T) on average, and at most 0.04 eV (3%), and bound every complex a little too weakly.", "charges_and_bond_orders": "Charges, Wiberg's bond orders (both in intrinsic atomic orbitals) and frontier levels are ωB97M-V's in SMD. Atoms are numbered by their lines in that point's own structure, and angles are in degrees.", "free_energies": "A free energy adds to each method's energy the zero-point and thermal terms of a rigid rotor and harmonic oscillator, with Grimme's free-rotor entropy for soft modes, at 1 mol/L. Each state is the lowest arrangement that was found for it, with no symmetry number or entropy of conformers, so values are for one bond. Changes of conformer and of hydrogen bonds, the moves of protons away from an intermediate's centre or within the reactants' and products' complexes, and a metal's uptake of water are all taken to be fast.", "barriers_and_rates": "The barrier is the largest rise in free energy along the path, from the separate reactants, their complex, or any intermediate that is reached before that rise's top. B3LYP-D4, with estimated thermal terms, judges which minima off the path are so reached. But where such a minimum seemed deep enough to raise the barrier, and its way in lay within about 30 kJ/mol of that top, ωB97M-V at 25 °C settles it for all methods. Every method's barrier is along the path that is lowest by ωB97M-V, which needn't be its own lowest. Rates are Eyring's, with no tunnelling or recrossing. The continuum is that of pure water at 25 °C at every temperature, which is a rough stand-in for a hot or concentrated bath, and its own entropy is counted in the energy. Bringing molecules together costs a gas's entropy here, so a barrier from the separate reactants probably grows too fast with temperature, by roughly 15 kJ/mol in 100 K, and these rates give no reliable activation energy."}, "known_errors": "These calculations missed their check against measurements, in every method. On 31 measured rates of molecules in water, ωB97M-V's barriers are 13 kJ/mol (17%) off on average, which is over a hundredfold in rate. It orders 49 of 53 clearly different pairs of molecules' rates rightly, but its differences are about as far off as the measured ones are large. Against 19 etch rates of Si, Ge and their compounds, each taken as one site's barrier, it's 27 kJ/mol (30%) off, and orders only 16 of 21 clear pairs rightly, so it doesn't predict selectivities. Its 22 activation energies are 30 kJ/mol (51%) too low on average. No molecule tested an oxidation, fluoride's attack on Si, or any bond of Si or Ge but Si–O, and nothing tested HfO₂, ZrO₂, a low-k film or any III–V compound but AlN. For 11 hydrolyses on phosphorus, ωB97M-V's barriers are 12 kJ/mol (12%) off on average. In our own tests, three new searches in place of the one, with an earlier and less thorough way of following them up, moved 102 barriers by 4 kJ/mol (6%) on average, 13 of them by over 10, and by at most 26. Converging and vibrating the structures again in a triple-zeta basis on every atom moved 21 smaller cases' barriers by 1.2 kJ/mol (1.4%) on average, and by at most 4. The forces leave out the grid's response. Adding it, on a finer grid, moved 34 structures' free energies by 0.3 kJ/mol on average (0.4% of a typical barrier), and by at most 3.", "separate_reactants": {"about": "The zero of every level is the cluster alone at 1 mol/L, and the etchant together with its waters at 13.8 mol/L, which is pure water's 55.3 shared among such clusters, each in the continuum.", "cluster": {"centre": "P2", "centre's_charge": 2.28, "centre's_neighbours": [{"atoms": "P2–O5", "group": "O(Si), which leaves", "length_ang": 1.571, "bond_order": 0.75, "charge": -0.98, "hydrogen_bonds_accepted": 0}, {"atoms": "P2–O1", "group": "OH", "length_ang": 1.581, "bond_order": 0.79, "charge": -0.85, "hydrogen_bonds_accepted": 0, "angle_from_the_leaving_atom": 106}, {"atoms": "P2–O3", "group": "O", "length_ang": 1.468, "bond_order": 1.23, "charge": -1.06, "hydrogen_bonds_accepted": 0, "angle_from_the_leaving_atom": 115}, {"atoms": "P2–O4", "group": "OH", "length_ang": 1.585, "bond_order": 0.77, "charge": -0.85, "hydrogen_bonds_accepted": 0, "angle_from_the_leaving_atom": 101}], "highest_filled_eV": -11.441, "lowest_empty_eV": 0.511}, "etchant_with_its_waters": {"molecules": "4 H₂O", "highest_filled_eV": -11.552}}, "mechanism": "associative: the centre takes a new group, and the bond breaks afterwards", "lowest_path_found": [{"point": "the reactants' complex", "molecules": "SiH₅PO₇ + 4 H₂O", "free_energy_at_25_C_kJ_per_mol": {"ωB97M-V": -23.6, "PBE0-D3(BJ)": -33.6, "r²SCAN-D4": -35.5, "LC-ωPBE-D3(BJ)": -24.5, "ωB97M-V in C-PCM": -21.5}, "energy_without_thermal_terms_by_ωB97M-V_kJ_per_mol": -82.0, "centre": "P2", "centre's_charge": 2.27, "centre's_neighbours": [{"atoms": "P2–O5", "group": "O(Si), which leaves", "length_ang": 1.579, "bond_order": 0.75, "charge": -0.98, "hydrogen_bonds_accepted": 0}, {"atoms": "P2–O1", "group": "O", "length_ang": 1.495, "bond_order": 1.1, "charge": -1.03, "hydrogen_bonds_accepted": 2, "angle_from_the_leaving_atom": 110}, {"atoms": "P2–O3", "group": "OH", "length_ang": 1.557, "bond_order": 0.85, "charge": -0.88, "hydrogen_bonds_accepted": 0, "angle_from_the_leaving_atom": 106}, {"atoms": "P2–O4", "group": "OH", "length_ang": 1.556, "bond_order": 0.85, "charge": -0.88, "hydrogen_bonds_accepted": 0, "angle_from_the_leaving_atom": 107}]}, {"point": "saddle 1", "what": "Between the two ends of its descents, P2–O12 forms and H24 moves from O12 to O11.", "unstable_mode_per_cm": "194i", "that_mode_mostly_changes": ["O12–H24", "O11–H24"], "free_energy_at_25_C_kJ_per_mol": {"ωB97M-V": 114.3, "PBE0-D3(BJ)": 105.6, "r²SCAN-D4": 97.8, "LC-ωPBE-D3(BJ)": 110.4, "ωB97M-V in C-PCM": 126.2}, "energy_without_thermal_terms_by_ωB97M-V_kJ_per_mol": 53.5, "centre": "P2", "centre's_charge": 2.19, "centre's_neighbours": [{"atoms": "P2–O5", "group": "O(Si), which leaves", "length_ang": 1.738, "bond_order": 0.56, "charge": -1.02, "hydrogen_bonds_accepted": 0}, {"atoms": "P2–O1", "group": "O", "length_ang": 1.518, "bond_order": 1.02, "charge": -1.04, "hydrogen_bonds_accepted": 2, "angle_from_the_leaving_atom": 97}, {"atoms": "P2–O3", "group": "OH", "length_ang": 1.616, "bond_order": 0.76, "charge": -0.84, "hydrogen_bonds_accepted": 0, "angle_from_the_leaving_atom": 89}, {"atoms": "P2–O4", "group": "OH", "length_ang": 1.624, "bond_order": 0.75, "charge": -0.85, "hydrogen_bonds_accepted": 0, "angle_from_the_leaving_atom": 90}, {"atoms": "P2–O12", "group": "OH", "length_ang": 1.793, "bond_order": 0.5, "charge": -0.79, "hydrogen_bonds_accepted": 1, "angle_from_the_leaving_atom": 172}], "other_changing_bonds": [{"atoms": "O11–H24", "length_ang": 1.106, "bond_order": 0.53}, {"atoms": "O12–H24", "length_ang": 1.35, "bond_order": 0.31}], "other_imaginary_modes_counted_as_real_per_cm": ["16i"]}, {"point": "intermediate 1", "what": "an adduct", "molecules": "SiH₆PO₈⁻ + H₃O⁺ + 2 H₂O", "free_energy_at_25_C_kJ_per_mol": {"ωB97M-V": 109.2, "PBE0-D3(BJ)": 100.6, "r²SCAN-D4": 95.5, "LC-ωPBE-D3(BJ)": 105.9, "ωB97M-V in C-PCM": 116.4}, "energy_without_thermal_terms_by_ωB97M-V_kJ_per_mol": 43.3, "centre": "P2", "centre's_charge": 2.2, "centre's_neighbours": [{"atoms": "P2–O5", "group": "O(Si), which leaves", "length_ang": 1.809, "bond_order": 0.49, "charge": -1.03, "hydrogen_bonds_accepted": 0}, {"atoms": "P2–O1", "group": "O", "length_ang": 1.53, "bond_order": 0.97, "charge": -1.01, "hydrogen_bonds_accepted": 2, "angle_from_the_leaving_atom": 94}, {"atoms": "P2–O3", "group": "OH", "length_ang": 1.617, "bond_order": 0.77, "charge": -0.84, "hydrogen_bonds_accepted": 0, "angle_from_the_leaving_atom": 87}, {"atoms": "P2–O4", "group": "OH", "length_ang": 1.622, "bond_order": 0.75, "charge": -0.85, "hydrogen_bonds_accepted": 0, "angle_from_the_leaving_atom": 87}, {"atoms": "P2–O12", "group": "OH", "length_ang": 1.706, "bond_order": 0.6, "charge": -0.86, "hydrogen_bonds_accepted": 1, "angle_from_the_leaving_atom": 173}]}, {"point": "saddle 2", "what": "Between the two ends of its descents, H25 moves from O13 to O1.", "unstable_mode_per_cm": "597i", "that_mode_mostly_changes": ["O13–H25", "O1–H25"], "free_energy_at_25_C_kJ_per_mol": {"ωB97M-V": 93.9, "PBE0-D3(BJ)": 86.7, "r²SCAN-D4": 81.3, "LC-ωPBE-D3(BJ)": 90.6, "ωB97M-V in C-PCM": 95.6}, "energy_without_thermal_terms_by_ωB97M-V_kJ_per_mol": 41.6, "note": "By ωB97M-V, with the thermal terms, it lies under a neighbouring minimum, and so is no barrier from that side.", "centre": "P2", "centre's_charge": 2.21, "centre's_neighbours": [{"atoms": "P2–O5", "group": "O(Si), which leaves", "length_ang": 1.771, "bond_order": 0.53, "charge": -1.02, "hydrogen_bonds_accepted": 0}, {"atoms": "P2–O1", "group": "OH", "length_ang": 1.55, "bond_order": 0.89, "charge": -0.94, "hydrogen_bonds_accepted": 1, "angle_from_the_leaving_atom": 92}, {"atoms": "P2–O3", "group": "OH", "length_ang": 1.613, "bond_order": 0.78, "charge": -0.84, "hydrogen_bonds_accepted": 0, "angle_from_the_leaving_atom": 88}, {"atoms": "P2–O4", "group": "OH", "length_ang": 1.618, "bond_order": 0.76, "charge": -0.84, "hydrogen_bonds_accepted": 0, "angle_from_the_leaving_atom": 89}, {"atoms": "P2–O12", "group": "OH", "length_ang": 1.699, "bond_order": 0.61, "charge": -0.86, "hydrogen_bonds_accepted": 1, "angle_from_the_leaving_atom": 175}], "other_changing_bonds": [{"atoms": "O1–H25", "length_ang": 1.192, "bond_order": 0.43}, {"atoms": "O13–H25", "length_ang": 1.217, "bond_order": 0.41}]}, {"point": "intermediate 2", "what": "an adduct", "molecules": "SiH₇PO₈ + 3 H₂O", "free_energy_at_25_C_kJ_per_mol": {"ωB97M-V": 74.9, "PBE0-D3(BJ)": 73.3, "r²SCAN-D4": 70.3, "LC-ωPBE-D3(BJ)": 73.3, "ωB97M-V in C-PCM": 72.5}, "energy_without_thermal_terms_by_ωB97M-V_kJ_per_mol": 12.7, "centre": "P2", "centre's_charge": 2.23, "centre's_neighbours": [{"atoms": "P2–O5", "group": "O(Si), which leaves", "length_ang": 1.702, "bond_order": 0.59, "charge": -1.01, "hydrogen_bonds_accepted": 0}, {"atoms": "P2–O1", "group": "OH", "length_ang": 1.615, "bond_order": 0.77, "charge": -0.84, "hydrogen_bonds_accepted": 0, "angle_from_the_leaving_atom": 90}, {"atoms": "P2–O3", "group": "OH", "length_ang": 1.615, "bond_order": 0.76, "charge": -0.83, "hydrogen_bonds_accepted": 0, "angle_from_the_leaving_atom": 88}, {"atoms": "P2–O4", "group": "OH", "length_ang": 1.682, "bond_order": 0.64, "charge": -0.9, "hydrogen_bonds_accepted": 0, "angle_from_the_leaving_atom": 176}, {"atoms": "P2–O11", "group": "OH", "length_ang": 1.59, "bond_order": 0.81, "charge": -0.86, "hydrogen_bonds_accepted": 0, "angle_from_the_leaving_atom": 92}]}, {"point": "saddle 3", "what": "Between the two ends of its descents, P2–O5 breaks and H15 moves from O1 to O5.", "unstable_mode_per_cm": "176i", "that_mode_mostly_changes": ["P2–O5", "O5–H15"], "free_energy_at_25_C_kJ_per_mol": {"ωB97M-V": 105.5, "PBE0-D3(BJ)": 100.8, "r²SCAN-D4": 93.5, "LC-ωPBE-D3(BJ)": 107.4, "ωB97M-V in C-PCM": 101.3}, "energy_without_thermal_terms_by_ωB97M-V_kJ_per_mol": 43.7, "centre": "P2", "centre's_charge": 2.25, "centre's_neighbours": [{"atoms": "P2–O5", "group": "O(Si), which leaves", "length_ang": 2.163, "bond_order": 0.25, "charge": -1.06, "hydrogen_bonds_accepted": 1}, {"atoms": "P2–O1", "group": "OH", "length_ang": 1.58, "bond_order": 0.83, "charge": -0.82, "hydrogen_bonds_accepted": 0, "angle_from_the_leaving_atom": 78}, {"atoms": "P2–O3", "group": "OH", "length_ang": 1.563, "bond_order": 0.86, "charge": -0.84, "hydrogen_bonds_accepted": 0, "angle_from_the_leaving_atom": 88}, {"atoms": "P2–O4", "group": "OH", "length_ang": 1.609, "bond_order": 0.74, "charge": -0.86, "hydrogen_bonds_accepted": 0, "angle_from_the_leaving_atom": 171}, {"atoms": "P2–O11", "group": "OH", "length_ang": 1.558, "bond_order": 0.87, "charge": -0.85, "hydrogen_bonds_accepted": 0, "angle_from_the_leaving_atom": 85}], "other_changing_bonds": [{"atoms": "O5–H15", "length_ang": 1.885, "bond_order": 0.05}]}, {"point": "the products' complex", "molecules": "H₃PO₄ + SiH₄O₄ + 3 H₂O", "free_energy_at_25_C_kJ_per_mol": {"ωB97M-V": -13.2, "PBE0-D3(BJ)": -21.3, "r²SCAN-D4": -23.9, "LC-ωPBE-D3(BJ)": -12.6, "ωB97M-V in C-PCM": -5.3}, "energy_without_thermal_terms_by_ωB97M-V_kJ_per_mol": -71.8, "centre": "P2", "centre's_charge": 2.27, "centre's_neighbours": [{"atoms": "P2–O5", "group": "OH(Si), which leaves", "length_ang": 3.624, "bond_order": 0, "charge": -0.94, "hydrogen_bonds_accepted": 0}, {"atoms": "P2–O1", "group": "OH", "length_ang": 1.584, "bond_order": 0.78, "charge": -0.86, "hydrogen_bonds_accepted": 1}, {"atoms": "P2–O3", "group": "OH", "length_ang": 1.568, "bond_order": 0.82, "charge": -0.89, "hydrogen_bonds_accepted": 0}, {"atoms": "P2–O4", "group": "O", "length_ang": 1.483, "bond_order": 1.14, "charge": -1.05, "hydrogen_bonds_accepted": 1}, {"atoms": "P2–O13", "group": "OH", "length_ang": 1.568, "bond_order": 0.82, "charge": -0.88, "hydrogen_bonds_accepted": 0}]}], "barrier": {"at_25_C_kJ_per_mol": {"ωB97M-V": 137.9, "PBE0-D3(BJ)": 139.3, "r²SCAN-D4": 133.3, "LC-ωPBE-D3(BJ)": 134.9, "ωB97M-V in C-PCM": 147.8}, "range_over_the_methods_kJ_per_mol": 14.5, "that_range_as_percent_of_ωB97M-V's_barrier": 11, "by_ωB97M-V_it_runs": "from the reactants' complex to saddle 1", "its_parts_by_ωB97M-V_kJ_per_mol": {"energy_in_a_vacuum": 177.5, "the_continuum": -42.1, "zero_point_energy": -0.9, "thermal_enthalpy": -3.6, "minus_T_times_entropy": 7.0}, "the_same_rise_by_the_structures'_B3LYP-D4_kJ_per_mol": 158.0}, "rates": [{"celsius": 25, "barrier_by_ωB97M-V_kJ_per_mol": 137.9, "log10_of_the_rate_per_second_in_pure_water": {"ωB97M-V": -11.4, "PBE0-D3(BJ)": -11.6, "r²SCAN-D4": -10.6, "LC-ωPBE-D3(BJ)": -10.8, "ωB97M-V in C-PCM": -13.1}}, {"celsius": 80, "barrier_by_ωB97M-V_kJ_per_mol": 139.2, "log10_of_the_rate_per_second_in_pure_water": {"ωB97M-V": -7.7, "PBE0-D3(BJ)": -7.9, "r²SCAN-D4": -7.0, "LC-ωPBE-D3(BJ)": -7.3, "ωB97M-V in C-PCM": -9.2}}, {"celsius": 160, "barrier_by_ωB97M-V_kJ_per_mol": 141.7, "log10_of_the_rate_per_second_in_pure_water": {"ωB97M-V": -4.1, "PBE0-D3(BJ)": -4.2, "r²SCAN-D4": -3.5, "LC-ωPBE-D3(BJ)": -3.7, "ωB97M-V in C-PCM": -5.6}}], "another_path": {"mechanism": "direct: no adduct of the new group was found to lie on the path", "points": ["the reactants' complex", {"point": "saddle 4", "what": "Between the two ends of its descents, P2–O10 forms and P2–O5 breaks.", "unstable_mode_per_cm": "125i", "that_mode_mostly_changes": ["P2–O10", "P2–O5"], "free_energy_at_25_C_kJ_per_mol": {"ωB97M-V": 125.7, "PBE0-D3(BJ)": 121.5, "r²SCAN-D4": 109.7, "LC-ωPBE-D3(BJ)": 134.8, "ωB97M-V in C-PCM": 143.4}, "energy_without_thermal_terms_by_ωB97M-V_kJ_per_mol": 79.7, "centre": "P2", "centre's_charge": 2.17, "centre's_neighbours": [{"atoms": "P2–O5", "group": "OH(Si), which leaves", "length_ang": 2.329, "bond_order": 0.14, "charge": -0.89, "hydrogen_bonds_accepted": 0}, {"atoms": "P2–O1", "group": "O", "length_ang": 1.485, "bond_order": 1.16, "charge": -1.02, "hydrogen_bonds_accepted": 1, "angle_from_the_leaving_atom": 93}, {"atoms": "P2–O3", "group": "O", "length_ang": 1.497, "bond_order": 1.09, "charge": -1.0, "hydrogen_bonds_accepted": 1, "angle_from_the_leaving_atom": 92}, {"atoms": "P2–O4", "group": "O", "length_ang": 1.485, "bond_order": 1.16, "charge": -1.02, "hydrogen_bonds_accepted": 1, "angle_from_the_leaving_atom": 93}, {"atoms": "P2–O10", "group": "OH₂", "length_ang": 2.658, "bond_order": 0.06, "charge": -0.79, "hydrogen_bonds_accepted": 0, "angle_from_the_leaving_atom": 178}], "other_imaginary_modes_counted_as_real_per_cm": ["20i"]}, "the products' complex"], "barrier_at_25_C_kJ_per_mol": {"ωB97M-V": 149.3, "PBE0-D3(BJ)": 155.2, "r²SCAN-D4": 145.2, "LC-ωPBE-D3(BJ)": 159.3, "ωB97M-V in C-PCM": 164.9}}, "a_third_path": {"mechanism": "dissociative: the bond breaks before the new group binds", "points": ["the reactants' complex", {"point": "held point 1", "what": "No lower saddle was found for this part, in which P2–O5 breaks. In its place this is the structure relaxed with P2–O5 held apart, from which DFT falls to the bonded side when it's let go.", "force_left_on_that_bond_eV_per_ang": 0.15, "free_energy_at_25_C_kJ_per_mol": {"ωB97M-V": 135.3, "PBE0-D3(BJ)": 124.3, "r²SCAN-D4": 114.0, "LC-ωPBE-D3(BJ)": 145.3, "ωB97M-V in C-PCM": 147.5}, "energy_without_thermal_terms_by_ωB97M-V_kJ_per_mol": 78.1, "centre": "P2", "centre's_charge": 2.17, "centre's_neighbours": [{"atoms": "P2–O5", "group": "OH(Si), which leaves", "length_ang": 3.325, "bond_order": 0, "charge": -0.93, "hydrogen_bonds_accepted": 0}, {"atoms": "P2–O1", "group": "O", "length_ang": 1.474, "bond_order": 1.27, "charge": -1.01, "hydrogen_bonds_accepted": 0, "angle_from_the_leaving_atom": 97}, {"atoms": "P2–O3", "group": "O", "length_ang": 1.487, "bond_order": 1.18, "charge": -0.98, "hydrogen_bonds_accepted": 1, "angle_from_the_leaving_atom": 91}, {"atoms": "P2–O4", "group": "O", "length_ang": 1.488, "bond_order": 1.17, "charge": -0.98, "hydrogen_bonds_accepted": 2, "angle_from_the_leaving_atom": 82}]}, {"point": "intermediate 3", "what": "an intermediate with the bond broken and nothing in its place", "molecules": "SiH₄O₄ + PO₃⁻ + H₃O⁺ + 3 H₂O", "free_energy_at_25_C_kJ_per_mol": {"ωB97M-V": 130.7, "PBE0-D3(BJ)": 117.4, "r²SCAN-D4": 107.9, "LC-ωPBE-D3(BJ)": 139.2, "ωB97M-V in C-PCM": 143.6}, "energy_without_thermal_terms_by_ωB97M-V_kJ_per_mol": 76.3, "centre": "P2", "centre's_charge": 2.16, "centre's_neighbours": [{"atoms": "P2–O5", "group": "OH(Si), which leaves", "length_ang": 4.365, "bond_order": 0, "charge": -0.93, "hydrogen_bonds_accepted": 0}, {"atoms": "P2–O1", "group": "O", "length_ang": 1.48, "bond_order": 1.23, "charge": -0.99, "hydrogen_bonds_accepted": 1, "angle_from_the_leaving_atom": 82}, {"atoms": "P2–O3", "group": "O", "length_ang": 1.487, "bond_order": 1.18, "charge": -0.97, "hydrogen_bonds_accepted": 2, "angle_from_the_leaving_atom": 118}, {"atoms": "P2–O4", "group": "O", "length_ang": 1.481, "bond_order": 1.22, "charge": -0.99, "hydrogen_bonds_accepted": 1, "angle_from_the_leaving_atom": 71}]}, {"point": "held point 2", "what": "No lower saddle was found for this part, in which P2–O12 forms. In its place this is the structure relaxed with P2–O12 held apart, from which DFT falls to the bonded side when it's let go.", "force_left_on_that_bond_eV_per_ang": 0.14, "free_energy_at_25_C_kJ_per_mol": {"ωB97M-V": 130.9, "PBE0-D3(BJ)": 118.8, "r²SCAN-D4": 109.8, "LC-ωPBE-D3(BJ)": 139.4, "ωB97M-V in C-PCM": 141.1}, "energy_without_thermal_terms_by_ωB97M-V_kJ_per_mol": 81.2, "centre": "P2", "centre's_charge": 2.17, "centre's_neighbours": [{"atoms": "P2–O5", "group": "OH(Si), which leaves", "length_ang": 3.823, "bond_order": 0, "charge": -0.93, "hydrogen_bonds_accepted": 0}, {"atoms": "P2–O1", "group": "O", "length_ang": 1.488, "bond_order": 1.16, "charge": -0.97, "hydrogen_bonds_accepted": 2, "angle_from_the_leaving_atom": 37}, {"atoms": "P2–O3", "group": "O", "length_ang": 1.473, "bond_order": 1.28, "charge": -1.01, "hydrogen_bonds_accepted": 0, "angle_from_the_leaving_atom": 110}, {"atoms": "P2–O4", "group": "O", "length_ang": 1.487, "bond_order": 1.18, "charge": -0.98, "hydrogen_bonds_accepted": 1, "angle_from_the_leaving_atom": 118}, {"atoms": "P2–O12", "group": "OH₂", "length_ang": 3.325, "bond_order": 0, "charge": -0.75, "hydrogen_bonds_accepted": 1, "angle_from_the_leaving_atom": 60}]}, "the products' complex"], "barrier_at_25_C_kJ_per_mol": {"ωB97M-V": 158.9, "PBE0-D3(BJ)": 158.0, "r²SCAN-D4": 149.5, "LC-ωPBE-D3(BJ)": 169.8, "ωB97M-V in C-PCM": 169.0}}, "net_reaction": {"about": "That bond's reaction with the neutral reagent, between separate molecules in the continuum with no explicit water, each at 1 mol/L but for water, which is pure. Against eight measured equilibria, ωB97M-V's net reactions are 28 kJ/mol (109%) too favourable for the four in which HF replaces a borate's OH, and 6 (47%) off on average for the rest.", "smiles": "O + O=P(O)(O)O[Si](O)(O)O >> O=P(O)(O)O + O[Si](O)(O)O", "free_energy_at_25_C_kJ_per_mol": {"ωB97M-V": -7.4, "PBE0-D3(BJ)": -7.0, "r²SCAN-D4": -8.4, "LC-ωPBE-D3(BJ)": -5.6, "CCSD(T)": -5.8, "ωB97M-V in C-PCM": -5.6}, "energy_without_thermal_terms_by_ωB97M-V_kJ_per_mol": 11.2}, "starts_in_the_search": 9644, "series": ["PO(OH)₂ bound to a bridge, in which what changes is the group that leaves", "PO(OH)₂–OSi(OH)₃ with each etchant"], "structures_ang": {"the separate cluster": ["O -0.582 2.115 -0.240", "P 0.172 1.199 -1.285", "O 1.062 1.993 -2.139", "O -0.923 0.339 -2.044", "O 0.894 0.078 -0.455", "Si 0.481 -0.945 0.788", "O 0.092 -2.417 0.239", "O -0.746 -0.121 1.479", "O 1.769 -1.212 1.728", "H -0.997 1.615 0.496", "H -1.496 0.835 -2.657", "H -0.673 -2.530 -0.346", "H -1.244 -0.471 2.234", "H 2.190 -0.479 2.203"], "the reactants' complex": ["O 1.219 -0.392 0.594", "P -0.102 -0.977 0.978", "O -0.230 -2.513 0.758", "O -0.479 -0.817 2.479", "O -1.266 -0.308 0.146", "Si -1.538 0.847 -1.024", "O -1.082 2.296 -0.464", "O -0.823 0.372 -2.401", "O -3.141 0.977 -1.270", "O 1.581 -0.829 -2.093", "O 1.132 2.304 1.090", "O -0.217 1.577 3.363", "O 0.441 -3.275 -1.594", "H 0.015 -2.844 -0.187", "H -0.377 0.132 2.865", "H -0.253 2.384 0.073", "H 0.082 -0.034 -2.375", "H -3.598 0.294 -1.783", "H 1.709 -0.618 -1.138", "H 2.394 -0.573 -2.554", "H 1.423 1.382 0.893", "H 1.895 2.882 0.936", "H 0.329 1.993 2.652", "H 0.327 1.617 4.165", "H 0.893 -2.468 -1.942", "H -0.331 -3.407 -2.166"], "saddle 1": ["O -1.360 -0.049 0.629", "P -1.153 -0.094 -0.875", "O -2.332 0.290 -1.911", "O 0.202 -0.706 -1.529", "O -0.502 1.508 -1.048", "Si 0.200 2.542 0.004", "O -0.548 2.361 1.455", "O 1.815 2.321 0.094", "O 0.084 4.089 -0.519", "O 2.692 -0.207 0.747", "O -0.436 -3.288 0.417", "O -1.794 -1.767 -0.948", "O 0.503 -1.490 1.917", "H -2.262 1.224 -2.170", "H 0.833 0.001 -1.741", "H -1.000 1.479 1.444", "H 2.148 1.425 0.339", "H -0.799 4.478 -0.601", "H 3.504 -0.186 1.279", "H 2.940 -0.677 -0.066", "H -1.004 -3.885 0.934", "H 0.031 -2.631 1.087", "H -1.834 -2.106 -1.858", "H -1.078 -2.641 -0.210", "H -0.191 -0.869 1.572", "H 1.342 -1.120 1.557"], "intermediate 1": ["O -1.214 -0.148 0.638", "P -1.151 -0.253 -0.887", "O -2.391 0.226 -1.808", "O 0.177 -0.795 -1.645", "O -0.477 1.412 -1.101", "Si 0.122 2.482 -0.053", "O 1.728 2.133 0.135", "O 0.088 4.022 -0.607", "O -0.693 2.410 1.371", "O 2.647 -0.356 0.934", "O -0.112 -3.558 0.455", "O -1.771 -1.842 -0.906", "O 0.521 -1.482 1.852", "H -2.293 1.164 -2.042", "H 0.769 -0.056 -1.865", "H 2.281 2.767 0.618", "H -0.768 4.476 -0.655", "H -1.061 1.500 1.456", "H 2.989 -0.821 0.154", "H 2.339 0.521 0.602", "H -0.633 -4.224 0.929", "H 0.379 -2.384 1.396", "H -1.885 -2.180 -1.808", "H -0.768 -3.032 -0.072", "H -0.224 -0.893 1.407", "H 1.402 -1.089 1.504"], "saddle 2": ["O -0.962 -0.084 0.690", "P -1.291 -0.128 -0.824", "O -2.730 0.373 -1.352", "O -0.206 -0.636 -1.913", "O -0.701 1.523 -1.071", "Si 0.291 2.424 -0.154", "O -0.211 2.517 1.402", "O 1.825 1.817 -0.117", "O 0.420 3.929 -0.780", "O 2.677 -0.337 1.437", "O 0.004 -3.598 -0.018", "O -1.893 -1.713 -0.728", "O 0.429 -1.701 1.800", "H -2.711 1.324 -1.554", "H 0.314 0.103 -2.269", "H -0.623 1.678 1.682", "H 2.313 1.750 -0.952", "H -0.387 4.416 -1.003", "H 2.386 0.451 0.923", "H 3.057 0.018 2.255", "H -0.436 -4.399 0.306", "H 0.415 -2.510 1.214", "H -2.266 -2.012 -1.573", "H -0.723 -3.011 -0.338", "H -0.319 -0.925 1.237", "H 1.328 -1.268 1.701"], "intermediate 2": ["O -0.855 2.801 0.327", "P 0.453 1.948 -0.088", "O 1.652 1.711 0.967", "O 1.219 3.364 -0.576", "O -0.279 0.530 0.502", "Si -0.023 -0.534 1.703", "O 0.070 0.146 3.191", "O 1.295 -1.457 1.478", "O -1.418 -1.415 1.696", "O -0.428 -1.039 -2.170", "O 0.514 1.361 -1.565", "O 1.778 -2.220 -1.042", "O -2.593 -1.834 -0.773", "H 2.324 2.413 0.926", "H -2.265 -1.689 0.144", "H 0.861 0.666 3.399", "H 1.508 -1.756 0.550", "H -1.483 -2.185 2.281", "H 0.757 3.805 -1.305", "H -0.590 -1.139 -3.120", "H -3.347 -1.233 -0.869", "H 0.107 0.455 -1.702", "H 2.554 -1.761 -1.398", "H 1.008 -1.835 -1.527", "H -1.264 -1.329 -1.711", "H -1.555 2.227 0.681"], "saddle 3": ["O -0.275 0.733 -2.675", "P 0.502 -0.499 -2.060", "O 2.049 -0.383 -1.873", "O 0.488 -1.295 -3.459", "O 0.279 0.780 -0.330", "Si 1.244 1.226 0.861", "O 2.767 0.930 0.241", "O 1.014 0.412 2.260", "O 1.128 2.800 1.319", "O -2.859 -0.952 1.878", "O -0.240 -1.559 -1.194", "O -2.374 1.059 0.133", "O -0.367 -1.758 1.391", "H 2.419 0.090 -1.064", "H -0.358 1.422 -1.985", "H 3.537 0.801 0.815", "H 0.578 -0.463 2.119", "H 1.341 3.479 0.662", "H 0.855 -2.192 -3.404", "H -2.769 -0.178 1.261", "H -0.210 -2.683 1.637", "H -0.254 -1.509 -0.179", "H -1.401 0.951 -0.043", "H -2.802 0.906 -0.723", "H -2.983 -0.566 2.759", "H -1.309 -1.549 1.653"], "the products' complex": ["O -0.478 1.049 -0.667", "P 0.252 0.180 -1.771", "O 0.086 -1.321 -1.351", "O 1.654 0.637 -1.928", "O 3.144 0.767 0.332", "Si 2.286 0.826 1.714", "O 0.964 1.773 1.596", "O 1.746 -0.663 2.178", "O 3.250 1.360 2.918", "O -2.611 -0.166 0.171", "O -2.995 -0.446 -2.639", "O -0.548 -1.770 1.120", "O -0.542 0.320 -3.116", "H -0.137 -1.529 -0.380", "H 2.652 0.714 -0.529", "H 0.387 1.631 0.814", "H 2.393 -1.382 2.256", "H 3.768 2.168 2.782", "H -1.366 0.680 -0.340", "H -2.096 -0.819 0.696", "H -3.021 -0.394 -1.659", "H -3.678 0.171 -2.947", "H -0.599 -2.705 1.371", "H 0.220 -1.394 1.615", "H -3.213 0.276 0.791", "H -1.517 0.038 -3.027"], "saddle 4": ["O -0.401 -1.587 -1.221", "P 0.734 -0.634 -1.133", "O 0.504 0.817 -1.422", "O 2.126 -1.119 -0.950", "O 0.427 -0.305 1.152", "Si 1.673 -0.036 2.198", "O 2.938 -0.866 1.603", "O 1.865 1.586 2.252", "O 1.363 -0.515 3.728", "O 1.018 -0.943 -3.758", "O -1.831 1.139 1.544", "O -1.879 1.599 -1.052", "O -2.816 -0.589 -1.955", "H 2.472 1.974 2.900", "H -1.958 1.528 -0.051", "H 2.864 -1.037 0.632", "H -3.529 -0.983 -1.428", "H 1.351 -1.463 3.929", "H -0.888 1.360 -1.241", "H 1.824 -0.474 -4.024", "H -0.422 0.189 1.300", "H 1.219 -1.877 -3.929", "H -2.387 0.778 -1.424", "H -1.693 1.888 2.147", "H -1.990 -1.078 -1.701", "H -2.587 0.648 1.906"], "held point 1": ["O -2.437 -1.373 2.721", "P -1.046 -1.219 2.258", "O -0.420 -2.266 1.408", "O -0.247 -0.027 2.648", "O -1.703 0.641 -0.418", "Si -0.709 1.919 -0.230", "O 0.844 1.572 -0.634", "O -0.840 2.400 1.328", "O -1.096 3.169 -1.212", "O 2.188 0.401 1.463", "O -1.470 -1.258 -2.362", "O 1.832 -1.822 0.169", "O 1.232 -0.810 -2.052", "H -1.885 -1.072 -3.220", "H 0.963 -2.065 0.627", "H 1.430 1.257 0.096", "H -0.717 1.687 1.989", "H -2.029 3.418 -1.297", "H 1.427 0.289 2.081", "H 2.949 0.693 1.987", "H -1.834 -2.113 -2.081", "H -1.608 -0.005 -1.159", "H 2.145 -1.004 0.678", "H 1.148 0.119 -1.737", "H 1.581 -1.463 -0.791", "H 0.303 -1.069 -2.261"], "intermediate 3": ["O -1.481 -2.239 0.973", "P -0.720 -1.267 1.791", "O 0.731 -1.484 2.036", "O -1.384 -0.072 2.359", "O -1.893 1.403 -1.458", "Si -0.842 2.153 -0.470", "O 0.544 1.263 -0.462", "O -1.354 2.369 1.066", "O -0.661 3.635 -1.135", "O -1.735 -1.356 -1.644", "O 2.110 0.935 1.618", "O 2.016 -2.515 -0.195", "O 0.821 -0.929 -1.788", "H 1.726 0.093 1.943", "H 1.670 -2.231 0.683", "H 1.141 1.231 0.348", "H -1.397 1.566 1.632", "H -0.211 4.323 -0.624", "H -1.835 -1.785 -0.764", "H -2.263 -1.872 -2.273", "H 1.987 1.567 2.343", "H -1.900 0.419 -1.517", "H 2.973 -2.356 -0.165", "H 0.777 -0.037 -1.294", "H 1.328 -1.589 -1.168", "H -0.148 -1.224 -1.835"], "held point 2": ["O 1.691 0.876 -1.328", "P 1.932 -0.446 -1.968", "O 2.048 -0.562 -3.432", "O 2.082 -1.646 -1.101", "O -0.796 2.072 -1.054", "Si -1.563 1.467 0.258", "O -1.734 -0.158 0.103", "O -3.007 2.220 0.411", "O -0.810 1.795 1.666", "O 1.727 -1.440 1.474", "O 1.856 1.143 1.404", "O -1.280 -1.251 -2.277", "O -0.715 -1.931 1.859", "H 1.953 1.182 0.423", "H -1.415 -2.210 -2.345", "H -1.612 -0.572 -0.796", "H -3.691 2.052 -0.253", "H 0.158 1.610 1.700", "H 1.874 -1.588 0.484", "H 1.830 -0.436 1.589", "H 2.591 1.653 1.781", "H 0.085 1.693 -1.267", "H -1.764 -0.874 -3.028", "H 0.722 -1.662 1.670", "H -0.998 -1.712 2.761", "H -1.166 -1.273 1.267"]}, "run_times": ["search by a learned potential (OrbMol-v2) plus a model of solvation (26 atoms): 659 s on 32 vCPUs (Intel Xeon).", "convergence of saddles, with the descents to their ends, by B3LYP-D4 in C-PCM water, in PySCF, 6 runs (26 atoms): 450 to 1,294 s each on 8 vCPUs (AMD EPYC, Intel Xeon).", "relaxation of the lowest candidates by B3LYP-D4 in C-PCM water, in PySCF, 7 runs (14 to 26 atoms): 173 to 535 s each on 8 vCPUs (AMD EPYC, Intel Xeon).", "vibrations by B3LYP-D4 in C-PCM water, in PySCF, 13 runs (14 to 26 atoms): 196 to 1,497 s each on 16 vCPUs (AMD EPYC, Intel Xeon).", "def2-TZVPD single points in PySCF, in four functionals in SMD water, and in ωB97M-V also in C-PCM and a vacuum, 12 runs (26 atoms): 506 to 683 s each on 8 vCPUs (AMD EPYC).", "search by a learned potential (OrbMol-v2) plus a model of solvation, 3 runs (12 to 14 atoms): 147 to 287 s each on 16 vCPUs (AMD EPYC).", "relaxation of the lowest candidates by B3LYP-D4 in C-PCM water, in PySCF, 4 runs (3 to 12 atoms): 17 to 133 s each on 4 vCPUs (AMD EPYC).", "vibrations by B3LYP-D4 in C-PCM water, in PySCF, 4 runs (3 to 12 atoms): 7 to 235 s each on 4 vCPUs (AMD EPYC, Intel Xeon).", "search by a learned potential (OrbMol-v2) plus a model of solvation, 3 runs (3 to 9 atoms): 10 to 208 s each on 4 vCPUs (AMD EPYC).", "def2-TZVPD single points in PySCF, in four functionals in SMD water, and in ωB97M-V also in C-PCM and a vacuum, 5 runs (3 to 14 atoms): 18 to 249 s each on 4 vCPUs (AMD EPYC, Intel Xeon)."]}